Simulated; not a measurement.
{"formula": "Na2CaThF8", "space_group": "I-4m2", "property": "electric field gradients and quadrupole couplings", "method": {"name": "r²SCAN", "program": "our DFT code", "known_error": "In our tests on 74 crystals, 83 quadrupole couplings of various elements lay typically 10% from the measured ones, and within 25% four times in five, though small ones can be far off."}, "notes": ["The gradients are for atoms at rest. Vzz is the tensor's principal value of largest size. A coupling is the size of eQVzz/h, for the isotope's tabulated quadrupole moment Q (Stone, IAEA, INDC(NDS)-0833, 2021). A site's number counts its element's sites in the structure's order.", "Spin–orbit coupling is left out, which can move the gradients at and beside Th. In our tests it moved some heavy elements' by next to nothing, and Bi's in Bi₂Se₃ by over half.", "We haven't compared a gradient at Th with measurement, so the known error doesn't cover it.", "The remaining notes are on the crystal's structure and ground state.", "The gap of a halide in r²SCAN is typically 25 to 35% too narrow, by our tests."], "structure": {"cell": {"a": 5.511, "c": 10.996}, "sites": [["Na", "2a", 0, 0, 0], ["Na", "2c", 0, 0.5, 0.25], ["Ca", "2b", 0, 0, 0.5], ["Th", "2d", 0, 0.5, 0.75], ["F", "16j", 0.2377, 0.2523, 0.6264]], "relaxed_in": "r²SCAN", "starting_structure": "a calculated one from the Alexandria database"}, "values": {"sites": {"Na1": {"Vzz_1e21_V_per_m2": 0.085, "asymmetry": 0.0, "Vzz_axis": "along c", "isotope": "23Na", "quadrupole_coupling_size_MHz": 0.214, "highest_NQR_line_MHz": 0.107}, "Na2": {"Vzz_1e21_V_per_m2": -0.025, "asymmetry": 0.0, "Vzz_axis": "along c", "isotope": "23Na", "quadrupole_coupling_size_MHz": 0.064, "highest_NQR_line_MHz": 0.032}, "Ca": {"Vzz_1e21_V_per_m2": -0.185, "asymmetry": 0.0, "isotope": "43Ca", "quadrupole_coupling_size_MHz": 0.183, "highest_NQR_line_MHz": 0.039}, "Th": {"Vzz_1e21_V_per_m2": -4.45, "asymmetry": 0.0, "isotope": "229Th", "quadrupole_coupling_size_MHz": 334, "highest_NQR_line_MHz": 100}, "F": {"Vzz_1e21_V_per_m2": 1.88, "asymmetry": 0.44}}}, "ground_state": {"method": "r²SCAN", "program": "our DFT code", "energy_above_hull_meV_per_atom": 6, "magnetic_order": "none"}, "repeats": [{"of": "a calculation of field gradients", "report": ["Electric field gradients at Na, by VASP in r²SCAN, for the crystal at rest. Vzz is the tensor's principal value of largest size, in 10²¹ V/m², and η its asymmetry. C_Q is the size of eQVzz/h, for ²³Na, which has spin 3/2 and Q = +104 mb. Every atom is held where it was in our DFT code's calculation of the field gradients.", "Na1: Vzz = +0.084 along c and η = 0, so ²³Na has C_Q = 0.212 MHz and its NQR line at 0.106 MHz.", "Na2: Vzz = −0.024 along c and η = 0, so ²³Na has C_Q = 0.061 MHz and its NQR line at 0.031 MHz.", "Of these sites Na1 counts, since its gradient is the largest.", "Vzz at other sites: Ca −0.18, Th −4.17, F +1.93.", "Spin–orbit coupling is left out, which can move the gradients at and beside Th.", "In our tests in r²SCAN, gradients of under 10²¹ V/m² differed between the two codes by 0.09 × 10²¹ or more at one site in ten.", "The number of sites follows from the structure, which the repeat holds, so it isn't checked."]}], "run_times": {"this_property": ["Our DFT code, r²SCAN single point with electric field gradients (12 atoms, 245 k-points): 11 s on 4 vCPUs (Intel Xeon)."]}}